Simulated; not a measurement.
{"formula": "Au5Ga2Ge2", "space_group": "C2/m", "property": "relaxed structure and formation energy", "method": {"name": "r²SCAN", "program": "our DFT code", "known_error": "On alloys and other crystals with few anions or none in our tests, it missed measured formation enthalpies by 0.05 eV per atom and volumes by 1.5% on average. Its competing phases and elements may have used any of our builds. Put on one zero, their energies agreed within 0.13 meV per atom in nine of ten, but about one magnetic run in fifty ended in another state."}, "notes": ["A learned potential took the relaxation's first steps, and DFT finished it. No distortion of lower symmetry was looked for, except any that an order of spins or orbitals brings, so the crystal may be unstable against one.", "The values with spin–orbit coupling rest on a further run, with no atom moved. All the others leave it out. In our tests on six compounds, our DFT code and VASP differed by 0.01 eV per atom on average in the coupling's effect on the formation energy.", "The hull is built from a list of measured and predicted phases of these elements, in the same method. Most of those were relaxed by a learned potential and then loosely by DFT, which in a few left the potential's cell as it was.", "In our tests the cohesive energies of 22 transition metals missed by 0.4 eV per atom on average, and a compound carries its elements' errors in proportion.", "The states at the Fermi level are averaged over about 0.1 eV.", "A label such as Au1 counts that element's sites, in the structure's order.", "The formation energy is relative to fcc Au, α-Ga and diamond Ge.", "Our list of phases has no other structure of this formula, so none was compared."], "values": {"formation_energy_eV_per_atom": -0.018, "energy_above_hull_meV_per_atom": 85, "cohesive_energy_eV_per_atom": 3.41, "band_gap_eV": 0.0, "states_at_fermi_level_per_eV_per_atom": 0.37, "unenhanced_sommerfeld_coefficient_mJ_per_K2_per_mol_of_atoms": 0.86, "density_g_per_cm3": 11.9, "volume_Å3_per_atom": 19.69, "magnetic_order": "none", "formation_energy_with_spin_orbit_eV_per_atom": -0.032, "band_gap_with_spin_orbit_eV": 0.0, "states_at_fermi_level_with_spin_orbit_per_eV_per_atom": 0.37, "dimensions_of_bonding": 3, "is_polar": false, "nearest_neighbours_Å": {"Au–Ge": 2.54, "Au–Ga": 2.56}, "neighbours": {"Au1": "4 Ga at 2.71 Å and 6 Au (2 at 2.82 and 4 at 2.93 Å)", "Au2": "2 Ge at 2.54 and 2.85 Å, 3 Ga (1 at 2.56 and 2 at 2.68 Å) and 3 Au (1 at 2.82 and 2 at 3.06 Å)", "Au3": "3 Ge (2 at 2.55 and 1 at 2.65 Å), 2 Ga at 2.76 and 3.11 Å and 4 Au (2 at 2.93 and 2 at 3.06 Å)", "Ga": "7 Au (6 at 2.56 to 2.76 and 1 at 3.11 Å) and 1 Ge at 3.12 Å", "Ge": "5 Au at 2.54 to 2.85 Å and 1 Ga at 3.12 Å"}, "shortest_distances_of_other_pairs_Å": {"Ga–Ga": 3.31, "Ge–Ge": 3.53}, "lowest_mixture_of_other_formulas": [{"formula": "Au3Ga2", "space_group": "Pnma", "share_of_atoms": 0.556, "formation_energy_eV_per_atom": -0.187, "structure_is_from": "Alexandria"}, {"formula": "Au", "share_of_atoms": 0.222}, {"formula": "Ge", "share_of_atoms": 0.222}], "energy_above_that_mixture_meV_per_atom": 85}, "structure": {"cell": {"a": 12.935, "b": 3.815, "c": 8.598, "beta": 123.36}, "sites": [["Au", "2a", 0, 0, 0], ["Au", "4i", 0.1017, 0, 0.7822], ["Au", "4i", 0.3905, 0, 0.691], ["Ga", "4i", 0.3383, 0, 0.9619], ["Ge", "4i", 0.1477, 0, 0.5311]], "relaxed_in": "r²SCAN", "before_relaxation": {"source": "a calculated one from the Alexandria database", "space_group": "C2/m", "cell": {"a": 12.837, "b": 4.173, "c": 8.444, "beta": 123.99}, "sites": [["Au", "2a", 0, 0, 0], ["Au", "4i", 0.1048, 0, 0.7793], ["Au", "4i", 0.4022, 0, 0.6963], ["Ga", "4i", 0.3477, 0, 0.9805], ["Ge", "4i", 0.1545, 0, 0.5231]]}}, "notes_on_the_results": {"notes": ["No lower state came from starting with parallel or opposed spins."]}, "run_times": {"relaxation_and_ground_state": ["The learned potential PET-MAD, first guess at the structure, which DFT may not use (9 atoms): 14 s on 4 vCPUs (AMD EPYC).", "Our DFT code, r²SCAN single point, 3 runs (9 atoms): from 12 s (192 k-points, light settings) to 17 s (200 k-points, light settings) on 4 vCPUs (Intel Xeon), summing to 46 s.", "Our DFT code, r²SCAN single point, 9 runs: from 10 s (9 atoms, 200 k-points, spin-polarised, light settings) to 35 s (18 atoms, 96 k-points, spin-polarised, light settings) on 16 vCPUs, summing to 2.8 min.", "Our DFT code, r²SCAN relaxation, 2 runs (9 atoms): 20 s (240 k-points, 8 steps) and 47 s (540 k-points, 9 steps) on 16 vCPUs (Intel Xeon).", "Our DFT code, r²SCAN single point with band energies (9 atoms, 240 k-points, bands at 347 k-points): 28 s on 16 vCPUs (Intel Xeon).", "Our DFT code, r²SCAN single point with density of states (9 atoms, 108 k-points, 864-point k-mesh for the density of states): 11 s on 16 vCPUs (Intel Xeon).", "Our DFT code, r²SCAN+SOC single point with density of states (9 atoms, 108 k-points, 864-point k-mesh for the density of states): 42 s on 16 vCPUs (Intel Xeon).", "Together these used 87 vCPU-minutes."]}}